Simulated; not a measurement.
{"formula": "Li2Si2O5", "space_group": "Ccc2", "property": "band gap", "method": {"name": "HSE06, without phonons or spin–orbit coupling, but for the values that name the coupling", "program": "dft"}, "notes": ["HSE06's band edges were sought on its k-mesh, at points where the ground state's bands lie at or near their edges, and where its own levels pointed to a narrower gap. So a place that symmetry doesn't fix is usually taken from those bands, and is only rough.", "Coordinates of k are in the reciprocal axes of the conventional cell."], "structure": {"cell": {"a": 5.805, "b": 14.633, "c": 4.779}, "sites": [["Li", "8d", 0.1518, 0.0572, 0], ["Si", "8d", 0.1557, 0.3521, 0.5021], ["O", "4c", 0.25, 0.25, 0.5604], ["O", "8d", 0.0942, 0.3626, 0.1664], ["O", "8d", 0.169, 0.0713, 0.5972]], "relaxed_in": "r²SCAN", "starting_structure": "a measured one from the Crystallography Open Database"}, "values": {"band_gap_eV": 7.13, "gap_type": "indirect", "valence_top_at": "near k = (0.39, 1, 0)", "conduction_bottom_at": "Γ", "least_direct_gap_eV": 7.24, "least_direct_gap_at": "Γ", "band_gap_with_spin_orbit_eV": 7.13}, "ground_state": {"method": "r²SCAN", "program": "dft", "energy_above_hull_meV_per_atom": 0, "band_gap_eV": 5.95, "magnetic_order": "none"}, "notes_on_the_results": {"notes": ["Spin–orbit coupling doesn't change the gap in r²SCAN on this structure, and so is taken not to change HSE06's."], "on_the_method": {"known_error": "In our tests on 19 crystals other than halides to which it gave over 6 eV, HSE06 missed the measured gap, mostly an edge of absorption, by 0.65 eV on average, and was usually too narrow."}}, "run_times": {"this_property": ["HSE06 single point with band energies (18 atoms, 32 k-points, bands at 3 k-points): 22 s on 16 vCPUs (AMD EPYC).", "r²SCAN+SOC single point with band energies (18 atoms, 48 k-points, with a search for the band edges over many further k-points): 41 s on 16 vCPUs (AMD EPYC).", "Together these used 17 vCPU-minutes.", "Of these, the runs added for a study of the band edges with spin–orbit coupling (methods run: r²SCAN+SOC) used 11 vCPU-minutes.", "A calculation may also rest on runs that weren't added for it."]}}